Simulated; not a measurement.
{"formula": "Hg2As3Br", "space_group": "C2/c", "property": "Bader charges", "method": {"name": "r²SCAN+rVV10, with Bader's analysis of the density", "program": "our DFT code", "known_error": "In our tests on over 100 crystals, our DFT code's and VASP's mean charges of an element differed by 0.01 e in the median, and by about 0.3 e at most, in perchlorates, where our DFT code's match a calculation with all the electrons."}, "notes": ["Sites are numbered by element in the order of the structure's list, and are given only where an element's atoms differ by 0.05 e or more.", "A Bader charge is not an oxidation state: in a salt it's usually smaller, and in an alloy it also counts how the atoms share the space.", "Our own script averages the atoms' charges, and gives any maximum of the density on a bond between two like atoms of a non-metal or metalloid to those atoms.", "The values leave out spin–orbit coupling.", "The remaining notes are on the crystal's structure and ground state.", "Without spin–orbit coupling, a narrow gap in r²SCAN+rVV10 of a compound of Sb, Te, Hg or Tl can be too wide as well as too narrow."], "caution": "The crystal's structure or ground state is in some doubt; see the notes after the results.", "values": {"mean_charges_e": {"Hg": 0.27, "As": 0.02, "Br": -0.59}, "charges_of_unlike_sites_e": {"As1": -0.03, "As2": 0.04}, "mean_basin_volumes_Å3": {"Hg": 25.0, "As": 23.3, "Br": 32.6}}, "structure": {"cell": {"a": 8.121, "b": 9.32, "c": 8.171, "beta": 99.25}, "sites": [["Hg", "8f", 0.2213, 0.1321, 0.1538], ["As", "4e", 0, 0.295, 0.25], ["As", "8f", 0.1292, 0.4387, 0.4855], ["Br", "4e", 0, 0.8653, 0.25]], "relaxed_in": "r²SCAN+rVV10", "starting_structure": "a calculated one from the Materials Project"}, "ground_state": {"method": "r²SCAN+rVV10", "program": "our DFT code", "energy_above_hull_meV_per_atom": 0, "magnetic_order": "none"}, "notes_on_the_results": {"notes": ["The remaining notes are on the crystal's structure and ground state.", "Learned potentials relaxed some other structures of this formula and put them higher, and DFT didn't calculate them, so one may still be lower."]}, "run_times": {"this_property": ["Our DFT code, r²SCAN+rVV10 single point with Bader charges (12 atoms, 147 k-points): 12 s on 16 vCPUs (AMD EPYC)."]}}